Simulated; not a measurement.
{"formula": "LaAg2Al", "space_group": "Pnma", "property": "relaxed structure and formation energy", "method": {"name": "r²SCAN", "program": "dft", "known_error": "On alloys and other crystals with few anions or none in our tests, it missed measured formation enthalpies by 0.05 eV per atom and volumes by 1.5% on average. Its competing phases and elements may have used any of our builds. Put on one zero, their energies agreed within 0.13 meV per atom in nine of ten, but about one magnetic run in fifty ended in another state."}, "notes": ["A learned potential took the relaxation's first steps, and DFT finished it. No distortion of lower symmetry was looked for, except any that an order of spins or orbitals brings, so the crystal may be unstable against one.", "The hull is built from a list of measured and predicted phases of these elements, in the same method. Most of those were relaxed by a learned potential and then loosely by DFT, which in a few left the potential's cell as it was.", "In our tests the cohesive energies of 22 transition metals missed by 0.4 eV per atom on average, and a compound carries its elements' errors in proportion.", "The states at the Fermi level are averaged over about 0.1 eV.", "The formation energy is relative to double hcp La, fcc Ag and fcc Al."], "values": {"formation_energy_eV_per_atom": -0.325, "energy_above_hull_meV_per_atom": 43, "cohesive_energy_eV_per_atom": 3.64, "band_gap_eV": 0.0, "states_at_fermi_level_per_eV_per_atom": 0.58, "unenhanced_sommerfeld_coefficient_mJ_per_K2_per_mol_of_atoms": 1.36, "density_g_per_cm3": 7.1, "volume_Å3_per_atom": 22.33, "magnetic_order": "none", "dimensions_of_bonding": 3, "is_polar": false, "nearest_neighbours_Å": {"Ag–Al": 2.67, "La–Ag": 3.16}, "neighbours": {"La": "10 Ag at 3.16 to 3.90 Å and 5 Al at 3.26 to 3.75 Å", "Ag": "3 Al (1 at 2.67, 1 at 2.71 and 1 at 2.87 Å), 4 Ag (1 at 2.81, 2 at 3.28 and 1 at 3.38 Å) and 5 La at 3.16 to 3.90 Å", "Al": "6 Ag (2 at 2.67, 2 at 2.71 and 2 at 2.87 Å) and 3 La (1 at 3.26, 1 at 3.27 and 1 at 3.37 Å)"}, "lowest_mixture_of_other_formulas": [{"formula": "LaAgAl", "space_group": "Imm2", "share_of_atoms": 0.407, "formation_energy_eV_per_atom": -0.439, "structure_is_by_analogy": true}, {"formula": "La14Ag51", "space_group": "P-6", "share_of_atoms": 0.319, "formation_energy_eV_per_atom": -0.253, "structure_is_from": "the Materials Project"}, {"formula": "La2Ag5Al5", "space_group": "Pmmm", "share_of_atoms": 0.275, "formation_energy_eV_per_atom": -0.394, "structure_is_from": "Alexandria"}], "energy_above_that_mixture_meV_per_atom": 43}, "structure": {"cell": {"a": 8.62, "b": 7.095, "c": 5.84}, "sites": [["La", "4c", 0.056, 0.25, 0.1529], ["Ag", "8d", 0.1752, 0.0521, 0.6142], ["Al", "4c", 0.3864, 0.25, 0.8456]], "relaxed_in": "r²SCAN", "before_relaxation": {"source": "a calculated one from the Alexandria database", "space_group": "Pnma", "cell": {"a": 8.684, "b": 7.146, "c": 5.834}, "sites": [["La", "4c", 0.0551, 0.25, 0.1504], ["Ag", "8d", 0.1767, 0.0514, 0.6156], ["Al", "4c", 0.3882, 0.25, 0.8481]]}}, "notes_on_the_results": {"notes": ["Learned potentials relaxed some other structures of this formula and put them higher, and DFT didn't calculate them. The nearest is in space group Fm-3m, and is estimated to lie about 60 meV per atom higher.", "The relaxed crystal is itself among the listed phases, one from Alexandria.", "No lower state came from starting with parallel or opposed spins."]}, "run_times": {"relaxation_and_ground_state": ["The learned potential PET-MAD, first guess at the structure, which DFT may not use (16 atoms): 14 s on 4 vCPUs (AMD EPYC).", "r²SCAN single point, 3 runs (16 atoms): from 13 s (96 k-points, light settings) to 19 s (24 k-points, spin-polarised) on 4 vCPUs (AMD EPYC), summing to 48 s.", "r²SCAN single point, 9 runs: from 11 s (16 atoms, 96 k-points, spin-polarised, light settings) to 32 s (32 atoms, 48 k-points, spin-polarised, light settings) on 16 vCPUs (AMD EPYC), summing to 2.8 min.", "r²SCAN relaxation (16 atoms, 120 k-points, 5 steps): 15 s on 16 vCPUs (AMD EPYC).", "r²SCAN single point with band energies (16 atoms, 120 k-points, bands at 142 k-points): 21 s on 16 vCPUs (AMD EPYC).", "Together these used 58 vCPU-minutes."]}}